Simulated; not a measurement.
{"series": "Guests in place of Rh at 0.0 and 4.5 Å in Rh(211)", "what_changes": "the guest", "about": "These values are gathered from the members' own records, and the series may have further members that aren't given here. A pair of members is compared in the methods that have both. The methods disagree on it if two put it in opposite orders, each by more than any stated margin, and it's otherwise too close to tell if one is within that margin. Signs are counted likewise. A percentage is null where the mean size is within the margin. Agreement between methods doesn't show that they're right.", "quantities": [{"quantity": "the formation energy at the inner site, in eV", "methods_and_checks": ["Plane-wave PAW DFT in VASP 6.6.1, with its usual datasets at 450 eV. rev-vdW-DF2 made the structures, from the proposals of the learned potential PET-MAD. RPBE, BEEF-vdW and r²SCAN+rVV10 are single points on those, with all lengths scaled to each one's own lattice. The face is an ideal one, in a small cell with no other defect, and energies are electronic unless they say otherwise. The outer site is that element's outermost, and the inner one the deepest that was calculated on the same sublattice, each with its depth under the face's outermost atoms. B, C, N, O, P, S, the halogens, Ga, As, In and Sb are counted from their hydrides less H2, H from H2, Mn from its free atom, and the rest from their solids. Our check against measurements, mostly quoted ones, had only lone atoms in pure metals, with no halogen and only two on a lattice site. It added the interstitials' zero-point energies. For the deepest H's energy against the enthalpy of solution in the bulk, in 14 cases (H), rev-vdW-DF2 was off by a mean 0.11 eV (24% of their mean size), and by 21% in the changes between them, which met our mark. The first figure is 42% in RPBE, 52% in BEEF-vdW and 23% in r²SCAN+rVV10. For the face's state against the deepest, beside the enthalpy of segregation, in 15 cases (C, S, Si and H), rev-vdW-DF2 was off by a mean 0.29 eV (23% of their mean size), and by 56% in the changes between them, which missed our mark. The first figure is 25% in RPBE, 25% in BEEF-vdW and 30% in r²SCAN+rVV10. Those on a lattice site were off by 0.70 eV (50%) and 0.75 eV (79%), against measurements that we had marked beforehand as weak."], "members": [{"member": "H", "note": "At 0.0 Å the guest lies 1.7 Å off the site, at the side of the vacancy, whose own cost these energies include. At 4.5 Å the guest lies 1.2 Å off the site, at the side of the vacancy, whose own cost these energies include.", "rev-vdW-DF2": 1.84, "RPBE": 1.74, "BEEF-vdW": 1.88, "r²SCAN+rVV10": 1.78}, {"member": "B", "note": "At 0.0 Å the guest lies 1.1 Å off the site, beside or over the vacancy, rather than in it. At 4.5 Å the guest lies 1.1 Å off the site, beside or over the vacancy, rather than in it. The state at 0.7 Å isn't the lowest that was found. A structure with one of the film's atoms moved by over 1.5 Å lies 0.44 eV lower, in rev-vdW-DF2 on the structures' mesh, and such structures weren't sought for themselves."}, {"member": "C", "note": "At 0.0 Å the guest lies 1.9 Å off the site, beside or over the vacancy, rather than in it. At 4.5 Å the guest lies 2.0 Å off the site, beside or over the vacancy, rather than in it. The state at 0.7 Å isn't the lowest that was found. A structure with one of the film's atoms moved by over 1.5 Å lies 0.76 eV lower, in rev-vdW-DF2 on the structures' mesh, and such structures weren't sought for themselves. The state at 2.2 Å isn't the lowest that was found. A structure with one of the film's atoms moved by over 1.5 Å lies 0.42 eV lower, in rev-vdW-DF2 on the structures' mesh, and such structures weren't sought for themselves.", "rev-vdW-DF2": 3.51, "RPBE": 3.56, "BEEF-vdW": 3.46, "r²SCAN+rVV10": 3.68}, {"member": "N", "note": "At 0.0 Å the guest lies 1.9 Å off the site, beside or over the vacancy, rather than in it. At 4.5 Å the guest lies 2.0 Å off the site, beside or over the vacancy, rather than in it. The state at 0.0 Å isn't the lowest that was found. A structure with the guest over 2.4 Å from the site lies 0.18 eV lower, in rev-vdW-DF2 on the structures' mesh, and such structures weren't sought for themselves. The state at 0.7 Å isn't the lowest that was found. A structure with one of the film's atoms moved by over 1.5 Å lies 1.57 eV lower, in rev-vdW-DF2 on the structures' mesh, and such structures weren't sought for themselves. The state at 2.2 Å isn't the lowest that was found. A structure with one of the film's atoms moved by over 1.5 Å lies 0.25 eV lower, in rev-vdW-DF2 on the structures' mesh, and such structures weren't sought for themselves.", "rev-vdW-DF2": 3.54, "RPBE": 3.71, "BEEF-vdW": 3.57, "r²SCAN+rVV10": 3.69}, {"member": "O", "note": "At 0.0 Å the guest lies 2.1 Å off the site, beside or over the vacancy, rather than in it. At 4.5 Å the guest lies 1.0 Å off the site, beside or over the vacancy, rather than in it. The state at 0.7 Å isn't the lowest that was found. A structure with the guest over 2.4 Å from the site lies 0.67 eV lower, in rev-vdW-DF2 on the structures' mesh, and such structures weren't sought for themselves. The state at 2.2 Å isn't the lowest that was found. A structure with the guest over 2.4 Å from the site lies 1.79 eV lower, in rev-vdW-DF2 on the structures' mesh, and such structures weren't sought for themselves.", "rev-vdW-DF2": 3.61, "RPBE": 3.87, "BEEF-vdW": 3.61, "r²SCAN+rVV10": 3.63}, {"member": "F", "note": "At 0.0 Å the guest lies 2.1 Å off the site, beside or over the vacancy, rather than in it. The state at 0.7 Å isn't the lowest that was found. A structure with the guest over 2.4 Å from the site lies 0.74 eV lower, in rev-vdW-DF2 on the structures' mesh, and such structures weren't sought for themselves.", "rev-vdW-DF2": 3.67, "RPBE": 3.87, "BEEF-vdW": 3.5, "r²SCAN+rVV10": 3.54}, {"member": "Mg"}, {"member": "Al", "rev-vdW-DF2": -1.64, "RPBE": -1.68, "BEEF-vdW": -1.71, "r²SCAN+rVV10": -1.74}, {"member": "Si", "rev-vdW-DF2": -1.11, "RPBE": -1.13, "BEEF-vdW": -1.15, "r²SCAN+rVV10": -1.22}, {"member": "P"}, {"member": "S", "note": "The state at 0.7 Å isn't the lowest that was found. A structure with one of the film's atoms moved by over 1.5 Å lies 1.36 eV lower, in rev-vdW-DF2 on the structures' mesh, and such structures weren't sought for themselves. The state at 2.2 Å isn't the lowest that was found. A structure with the guest over 2.4 Å from the site lies 1.68 eV lower, in rev-vdW-DF2 on the structures' mesh, and such structures weren't sought for themselves. The state at 4.5 Å may be a magnet, as its test with spin gave no usable energy.", "rev-vdW-DF2": 1.09, "RPBE": 1.6, "BEEF-vdW": 1.2, "r²SCAN+rVV10": 1.25}, {"member": "Cl", "note": "At 0.0 Å the guest lies 2.3 Å off the site, beside or over the vacancy, rather than in it. The state at 0.7 Å isn't the lowest that was found. A structure with the guest over 2.4 Å from the site lies 0.55 eV lower, in rev-vdW-DF2 on the structures' mesh, and such structures weren't sought for themselves. The state at 2.2 Å isn't the lowest that was found. A structure with the guest over 2.4 Å from the site lies 2.96 eV lower, in rev-vdW-DF2 on the structures' mesh, and such structures weren't sought for themselves.", "rev-vdW-DF2": 3.44, "RPBE": 3.97, "BEEF-vdW": 3.53, "r²SCAN+rVV10": 3.62}, {"member": "Sc", "rev-vdW-DF2": -1.89, "RPBE": -1.78, "BEEF-vdW": -1.97, "r²SCAN+rVV10": -1.95}, {"member": "Ti", "rev-vdW-DF2": -2.25, "RPBE": -2.18, "BEEF-vdW": -2.21, "r²SCAN+rVV10": -2.37}, {"member": "Ni"}, {"member": "Cu", "r²SCAN+rVV10": 0.4}, {"member": "Zn", "rev-vdW-DF2": -0.3, "BEEF-vdW": -0.4}, {"member": "Ge"}, {"member": "As", "RPBE": -0.3}, {"member": "Br", "note": "At 0.0 Å the guest lies 2.2 Å off the site, beside or over the vacancy, rather than in it.", "rev-vdW-DF2": 3.17, "RPBE": 3.74, "BEEF-vdW": 3.28, "r²SCAN+rVV10": 3.51}, {"member": "Zr", "rev-vdW-DF2": -1.96, "RPBE": -1.93, "BEEF-vdW": -2.03, "r²SCAN+rVV10": -2.04}, {"member": "Nb", "rev-vdW-DF2": -1.67, "RPBE": -1.65, "BEEF-vdW": -1.67, "r²SCAN+rVV10": -1.76}, {"member": "Mo", "BEEF-vdW": -0.8}, {"member": "Ru", "rev-vdW-DF2": 0.04, "RPBE": 0.05, "BEEF-vdW": 0.06, "r²SCAN+rVV10": 0.06}, {"member": "Pd", "rev-vdW-DF2": 0.3}, {"member": "Ag", "rev-vdW-DF2": 1.15, "RPBE": 1.17, "BEEF-vdW": 1.15, "r²SCAN+rVV10": 1.18}, {"member": "In", "rev-vdW-DF2": -2.14, "RPBE": -1.75, "BEEF-vdW": -2.17, "r²SCAN+rVV10": -2.28}, {"member": "Sn"}, {"member": "Sb", "rev-vdW-DF2": -1.59, "RPBE": -1.2, "BEEF-vdW": -1.68, "r²SCAN+rVV10": -1.66}, {"member": "I", "note": "At 0.0 Å the guest lies 1.3 Å off the site, beside or over the vacancy, rather than in it. The state at 0.7 Å isn't the lowest that was found. A structure with the guest over 2.4 Å from the site lies 0.26 eV lower, in rev-vdW-DF2 on the structures' mesh, and such structures weren't sought for themselves. The state at 2.2 Å isn't the lowest that was found. A structure with one of the film's atoms moved by over 1.5 Å lies 2.82 eV lower, in rev-vdW-DF2 on the structures' mesh, and such structures weren't sought for themselves.", "rev-vdW-DF2": 2.35, "RPBE": 2.92, "BEEF-vdW": 2.37, "r²SCAN+rVV10": 2.61}, {"member": "Hf", "rev-vdW-DF2": -2.25, "RPBE": -2.2, "BEEF-vdW": -2.3, "r²SCAN+rVV10": -2.38}, {"member": "Ta", "rev-vdW-DF2": -1.87, "RPBE": -1.87, "BEEF-vdW": -1.88, "r²SCAN+rVV10": -1.95}, {"member": "W"}, {"member": "Ir", "rev-vdW-DF2": -0.08, "RPBE": -0.07, "BEEF-vdW": -0.06, "r²SCAN+rVV10": -0.08}, {"member": "Pt", "rev-vdW-DF2": -0.05, "RPBE": -0.06, "BEEF-vdW": -0.04, "r²SCAN+rVV10": -0.07}]}, {"quantity": "the energy at the outer site over that at the inner, in eV", "methods_and_checks": ["Plane-wave PAW DFT in VASP 6.6.1, with its usual datasets at 450 eV. rev-vdW-DF2 made the structures, from the proposals of the learned potential PET-MAD. RPBE, BEEF-vdW and r²SCAN+rVV10 are single points on those, with all lengths scaled to each one's own lattice. The face is an ideal one, in a small cell with no other defect, and energies are electronic unless they say otherwise. The outer site is that element's outermost, and the inner one the deepest that was calculated on the same sublattice, each with its depth under the face's outermost atoms. B, C, N, O, P, S, the halogens, Ga, As, In and Sb are counted from their hydrides less H2, H from H2, Mn from its free atom, and the rest from their solids. Our check against measurements, mostly quoted ones, had only lone atoms in pure metals, with no halogen and only two on a lattice site. It added the interstitials' zero-point energies. For the deepest H's energy against the enthalpy of solution in the bulk, in 14 cases (H), rev-vdW-DF2 was off by a mean 0.11 eV (24% of their mean size), and by 21% in the changes between them, which met our mark. The first figure is 42% in RPBE, 52% in BEEF-vdW and 23% in r²SCAN+rVV10. For the face's state against the deepest, beside the enthalpy of segregation, in 15 cases (C, S, Si and H), rev-vdW-DF2 was off by a mean 0.29 eV (23% of their mean size), and by 56% in the changes between them, which missed our mark. The first figure is 25% in RPBE, 25% in BEEF-vdW and 30% in r²SCAN+rVV10. Those on a lattice site were off by 0.70 eV (50%) and 0.75 eV (79%), against measurements that we had marked beforehand as weak."], "members": [{"member": "H", "note": "At 0.0 Å the guest lies 1.7 Å off the site, at the side of the vacancy, whose own cost these energies include. At 4.5 Å the guest lies 1.2 Å off the site, at the side of the vacancy, whose own cost these energies include.", "rev-vdW-DF2": -2.05, "RPBE": -1.85, "BEEF-vdW": -1.92, "r²SCAN+rVV10": -2.1}, {"member": "B", "note": "At 0.0 Å the guest lies 1.1 Å off the site, beside or over the vacancy, rather than in it. At 4.5 Å the guest lies 1.1 Å off the site, beside or over the vacancy, rather than in it. The state at 0.7 Å isn't the lowest that was found. A structure with one of the film's atoms moved by over 1.5 Å lies 0.44 eV lower, in rev-vdW-DF2 on the structures' mesh, and such structures weren't sought for themselves.", "rev-vdW-DF2": -1.8, "RPBE": -1.66, "BEEF-vdW": -1.68, "r²SCAN+rVV10": -1.89}, {"member": "C", "note": "At 0.0 Å the guest lies 1.9 Å off the site, beside or over the vacancy, rather than in it. At 4.5 Å the guest lies 2.0 Å off the site, beside or over the vacancy, rather than in it. The state at 0.7 Å isn't the lowest that was found. A structure with one of the film's atoms moved by over 1.5 Å lies 0.76 eV lower, in rev-vdW-DF2 on the structures' mesh, and such structures weren't sought for themselves. The state at 2.2 Å isn't the lowest that was found. A structure with one of the film's atoms moved by over 1.5 Å lies 0.42 eV lower, in rev-vdW-DF2 on the structures' mesh, and such structures weren't sought for themselves.", "rev-vdW-DF2": -2.13, "RPBE": -1.89, "BEEF-vdW": -1.95, "r²SCAN+rVV10": -2.2}, {"member": "N", "note": "At 0.0 Å the guest lies 1.9 Å off the site, beside or over the vacancy, rather than in it. At 4.5 Å the guest lies 2.0 Å off the site, beside or over the vacancy, rather than in it. The state at 0.0 Å isn't the lowest that was found. A structure with the guest over 2.4 Å from the site lies 0.18 eV lower, in rev-vdW-DF2 on the structures' mesh, and such structures weren't sought for themselves. The state at 0.7 Å isn't the lowest that was found. A structure with one of the film's atoms moved by over 1.5 Å lies 1.57 eV lower, in rev-vdW-DF2 on the structures' mesh, and such structures weren't sought for themselves. The state at 2.2 Å isn't the lowest that was found. A structure with one of the film's atoms moved by over 1.5 Å lies 0.25 eV lower, in rev-vdW-DF2 on the structures' mesh, and such structures weren't sought for themselves.", "rev-vdW-DF2": -2.76, "RPBE": -2.54, "BEEF-vdW": -2.57, "r²SCAN+rVV10": -2.81}, {"member": "O", "note": "At 0.0 Å the guest lies 2.1 Å off the site, beside or over the vacancy, rather than in it. At 4.5 Å the guest lies 1.0 Å off the site, beside or over the vacancy, rather than in it. The state at 0.7 Å isn't the lowest that was found. A structure with the guest over 2.4 Å from the site lies 0.67 eV lower, in rev-vdW-DF2 on the structures' mesh, and such structures weren't sought for themselves. The state at 2.2 Å isn't the lowest that was found. A structure with the guest over 2.4 Å from the site lies 1.79 eV lower, in rev-vdW-DF2 on the structures' mesh, and such structures weren't sought for themselves.", "rev-vdW-DF2": -3.08, "RPBE": -3.08, "BEEF-vdW": -2.94, "r²SCAN+rVV10": -3.08}, {"member": "F", "note": "At 0.0 Å the guest lies 2.1 Å off the site, beside or over the vacancy, rather than in it. The state at 0.7 Å isn't the lowest that was found. A structure with the guest over 2.4 Å from the site lies 0.74 eV lower, in rev-vdW-DF2 on the structures' mesh, and such structures weren't sought for themselves.", "rev-vdW-DF2": -3.69, "RPBE": -3.68, "BEEF-vdW": -3.52, "r²SCAN+rVV10": -3.74}, {"member": "Mg", "rev-vdW-DF2": -1.27, "RPBE": -0.93, "BEEF-vdW": -0.96, "r²SCAN+rVV10": -1.25}, {"member": "Al", "RPBE": -0.38}, {"member": "Si", "rev-vdW-DF2": -1.16, "RPBE": -0.98, "BEEF-vdW": -0.93, "r²SCAN+rVV10": -1.21}, {"member": "P", "rev-vdW-DF2": -2.26, "RPBE": -2.17, "BEEF-vdW": -2.09, "r²SCAN+rVV10": -2.44}, {"member": "S", "note": "The state at 0.7 Å isn't the lowest that was found. A structure with one of the film's atoms moved by over 1.5 Å lies 1.36 eV lower, in rev-vdW-DF2 on the structures' mesh, and such structures weren't sought for themselves. The state at 2.2 Å isn't the lowest that was found. A structure with the guest over 2.4 Å from the site lies 1.68 eV lower, in rev-vdW-DF2 on the structures' mesh, and such structures weren't sought for themselves. The state at 4.5 Å may be a magnet, as its test with spin gave no usable energy.", "rev-vdW-DF2": -3.01, "RPBE": -2.85, "BEEF-vdW": -2.79, "r²SCAN+rVV10": -3.24}, {"member": "Cl", "note": "At 0.0 Å the guest lies 2.3 Å off the site, beside or over the vacancy, rather than in it. The state at 0.7 Å isn't the lowest that was found. A structure with the guest over 2.4 Å from the site lies 0.55 eV lower, in rev-vdW-DF2 on the structures' mesh, and such structures weren't sought for themselves. The state at 2.2 Å isn't the lowest that was found. A structure with the guest over 2.4 Å from the site lies 2.96 eV lower, in rev-vdW-DF2 on the structures' mesh, and such structures weren't sought for themselves.", "rev-vdW-DF2": -4.62, "RPBE": -4.72, "BEEF-vdW": -4.55, "r²SCAN+rVV10": -4.95}, {"member": "Sc", "rev-vdW-DF2": -0.97, "BEEF-vdW": -0.67, "r²SCAN+rVV10": -1.01}, {"member": "Ti", "rev-vdW-DF2": 0.07, "r²SCAN+rVV10": 0.09}, {"member": "Ni", "RPBE": -0.28, "BEEF-vdW": -0.3}, {"member": "Cu", "rev-vdW-DF2": -0.81, "RPBE": -0.7, "BEEF-vdW": -0.71}, {"member": "Zn", "rev-vdW-DF2": -1.1, "BEEF-vdW": -0.93, "r²SCAN+rVV10": -1.01}, {"member": "Ge", "rev-vdW-DF2": -1.69, "RPBE": -1.46, "BEEF-vdW": -1.45, "r²SCAN+rVV10": -1.68}, {"member": "As", "rev-vdW-DF2": -2.39, "RPBE": -2.22, "BEEF-vdW": -2.14, "r²SCAN+rVV10": -2.54}, {"member": "Br", "note": "At 0.0 Å the guest lies 2.2 Å off the site, beside or over the vacancy, rather than in it.", "rev-vdW-DF2": -4.74, "RPBE": -4.83, "BEEF-vdW": -4.67, "r²SCAN+rVV10": -5.22}, {"member": "Zr", "RPBE": -0.4, "r²SCAN+rVV10": -0.71}, {"member": "Nb", "rev-vdW-DF2": 0.28, "RPBE": 0.43}, {"member": "Mo", "rev-vdW-DF2": 0.64, "RPBE": 0.72, "BEEF-vdW": 0.76}, {"member": "Ru", "rev-vdW-DF2": 0.47, "RPBE": 0.48, "r²SCAN+rVV10": 0.48}, {"member": "Pd", "rev-vdW-DF2": -0.71, "RPBE": -0.72, "BEEF-vdW": -0.72, "r²SCAN+rVV10": -0.74}, {"member": "Ag", "rev-vdW-DF2": -1.57, "RPBE": -1.55, "BEEF-vdW": -1.54, "r²SCAN+rVV10": -1.59}, {"member": "In", "rev-vdW-DF2": -2.01, "RPBE": -1.76, "BEEF-vdW": -1.73, "r²SCAN+rVV10": -1.97}, {"member": "Sn", "rev-vdW-DF2": -2.15, "RPBE": -1.86, "BEEF-vdW": -1.81, "r²SCAN+rVV10": -2.14}, {"member": "Sb", "rev-vdW-DF2": -2.56, "RPBE": -2.27, "BEEF-vdW": -2.17, "r²SCAN+rVV10": -2.63}, {"member": "I", "note": "At 0.0 Å the guest lies 1.3 Å off the site, beside or over the vacancy, rather than in it. The state at 0.7 Å isn't the lowest that was found. A structure with the guest over 2.4 Å from the site lies 0.26 eV lower, in rev-vdW-DF2 on the structures' mesh, and such structures weren't sought for themselves. The state at 2.2 Å isn't the lowest that was found. A structure with one of the film's atoms moved by over 1.5 Å lies 2.82 eV lower, in rev-vdW-DF2 on the structures' mesh, and such structures weren't sought for themselves.", "rev-vdW-DF2": -4.51, "RPBE": -4.39, "BEEF-vdW": -4.22, "r²SCAN+rVV10": -4.9}, {"member": "Hf", "RPBE": -0.1, "BEEF-vdW": 0.0}, {"member": "Ta", "rev-vdW-DF2": 0.47, "BEEF-vdW": 0.71, "r²SCAN+rVV10": 0.47}, {"member": "W", "RPBE": 0.94, "BEEF-vdW": 1.0}, {"member": "Ir", "RPBE": 0.34, "r²SCAN+rVV10": 0.33}, {"member": "Pt", "rev-vdW-DF2": -0.39, "RPBE": -0.39, "BEEF-vdW": -0.38}]}]}